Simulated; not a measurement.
{"formula": "Rb2TlAlF6", "space_group": "Fm-3m", "property": "refractive index and optical absorption", "method": {"name": "r²SCAN with spin–orbit coupling, by independent particles, with the shift that would give HSE06's gap without the coupling, and without excitons, local fields or phonons", "program": "dft", "known_error": "In our tests it missed 15 measured gaps of compounds of Tl, Pb or Bi by 0.4 eV on average, mostly too low, and eight refractive indices were 4% too high."}, "notes": ["Each transition is smeared by 0.1 eV, which limits how well an onset is placed.", "In our tests on five halides of Tl or Pb, HSE06's gap with the coupling was 0.4 to 1.0 eV narrower than the measured one.", "The remaining notes are on the crystal's structure and ground state.", "Without spin–orbit coupling, the gap in r²SCAN of a halide of Tl or Pb is typically about 10% too narrow.", "With spin–orbit coupling a gap in r²SCAN is usually too narrow, so it needn't be nearer the real one than the gap without."], "structure": {"cell": {"a": 8.879}, "sites": [["Rb", "8c", 0.25, 0.25, 0.25], ["Tl", "4a", 0, 0, 0], ["Al", "4b", 0.5, 0.5, 0.5], ["F", "24e", 0.2957, 0, 0]], "relaxed_in": "r²SCAN", "starting_structure": "a calculated one from the Materials Project"}, "values": {"refractive_index_at_long_wavelengths": 1.55, "electronic_permittivity": 2.41, "refractive_index_at_589_nm": 1.57, "abbe_number": 44, "onset_of_direct_absorption_at_1_per_μm_eV": 6.25, "onset_above_band_gap_eV": 0.16, "onset_of_direct_absorption_at_10_per_μm_eV": 6.25, "direct_absorption_at_589_nm_per_μm": 0, "efficiency_of_an_ideal_solar_cell_0.5_μm_thick_by_direct_absorption_percent": 0.0}, "ground_state": {"method": "r²SCAN", "program": "dft", "energy_above_hull_meV_per_atom": 14, "magnetic_order": "none"}, "notes_on_the_results": {"notes": ["Every transition is moved up by 0.69 eV, which without the coupling would make the least direct gap 6.64 eV, as in HSE06. The coupling narrows r²SCAN's least direct gap by 0.39 eV, to 5.56 eV, which the shift makes 6.25 eV. It narrows r²SCAN's band gap by 0.40 eV, and the same change turns the 6.49 eV in HSE06 into 6.09 eV.", "Up to 13 eV, the mean ε₂, smoothed by 0.1 eV, has 6 peaks, of which the lowest in energy and the most prominent are 4.1 at 6.4 eV, 3.2 at 7.3 eV, 2.9 at 7.8 eV and 1.5 at 9.3 eV.", "Without the coupling, by the same functional and shift, absorption would reach 1 per μm at 6.64 eV, which is 0.15 eV above its band gap of 6.49 eV; the index at 589 nm would be 1.56; the Abbe number would be 47.9; a film's efficiency would be 0.0%."]}, "run_times": {"this_property": ["HSE06 single point with band energies (10 atoms, 3×3×3 k-mesh, bands at 5 k-points): 5 s on 16 vCPUs (Intel Xeon).", "r²SCAN+SOC single point with band energies (10 atoms, 4×4×4 k-mesh, with a search for the band edges over many further k-points): 4 s on 16 vCPUs (Intel Xeon).", "r²SCAN+SOC single point with independent-particle optics (10 atoms, 5×5×5 k-mesh, 30×30×30 k-mesh for the optics, 152 bands): 4.2 min on 16 vCPUs (Intel Xeon).", "r²SCAN single point with independent-particle optics (10 atoms, 5×5×5 k-mesh, 30×30×30 k-mesh for the optics, 76 bands): 60 s on 16 vCPUs (Intel Xeon).", "r²SCAN single point with independent-particle optics (10 atoms, 5×5×5 k-mesh, 76 bands, k·p interpolation between the k-points): 19 s on 4 vCPUs (Intel Xeon).", "Together these used 87 vCPU-minutes."]}}